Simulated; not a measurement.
{"formula": "Fe2TiSi", "space_group": "Fm-3m", "property": "doping limits", "method": {"name": "r²SCAN supercells of the charged native defects, at one k-point, corrected for their size, and set against HSE06's band edges", "program": "VASP 6.6.1, with our DFT code for the band edges and the permittivity, and pydefect 0.10.1 for the correction", "known_error": "Where two crystals' limits differed by 0.75 eV or more, the one with the lower value had reached the higher measured carrier density in 26 of 26 p-type pairs, mostly against three oxides, and 36 of 47 n-type ones, and in wide gaps the limits can be too hopeful by 0.7 eV or more."}, "notes": ["A limit is the Fermi level at which the first of these native defects costs nothing, and says nothing of whether a dopant dissolves or is shallow.", "The remaining notes are on the crystal's structure and ground state.", "In an intermetallic compound, boride, carbide or silicide of a transition metal, the gap in r²SCAN can be too wide as well as too narrow."], "values": {"host_band_gap_eV": 1.93, "p_type_limit_above_valence_band_eV": -0.18, "n_type_limit_below_conduction_band_eV": 0.77, "growth_for_these_limits": "the best for each doping"}, "structure": {"cell": {"a": 5.644}, "sites": [["Fe", "8c", 0.25, 0.25, 0.25], ["Ti", "4a", 0, 0, 0], ["Si", "4b", 0.5, 0.5, 0.5]], "relaxed_in": "r²SCAN", "starting_structure": "a calculated one from the Materials Cloud three-dimensional crystals database, as copied in the data set Massive Atomic Diversity"}, "ground_state": {"method": "r²SCAN", "program": "our DFT code", "energy_above_hull_meV_per_atom": 0, "magnetic_order": "none"}, "notes_on_the_results": {"notes": ["The limits are from vacancies of Fe, Ti and Si; interstitial Fe, Ti and Si; the antisites Fe on Ti, Fe on Si, Ti on Fe, Ti on Si, Si on Fe and Si on Ti. Net charges are in brackets, with any spin. The elements' usual charges are no guide here, so each is taken with its electrons paired at growing charges of both signs, up to one that is too great for it, and beyond 4 only as far as its ions' full charges lead. Unpaired electrons are tried where one of those states has a level for them. A listed state needn't be the defect's stable one anywhere in the gap, and at a high charge may include carriers that the host traps beside it. High spins are tried on an added Fe atom, but seldom on those around a defect. A defect that rebuilds its bonds in a way that wasn't calculated may cost less, which would make a limit too hopeful. The supercell has 64 atoms, and its images lie 9.8 Å apart. There, at one mean-value k-point, away from Γ, VASP relaxed 139 defect structures with PBEsol, and then, with r²SCAN, each defect's best at each charge that it held. A relaxation stops, often at its first step in the second functional, once it is predicted to gain under 4 meV more in the first or 8 meV in the second, and that gain is counted. One that runs out of steps may have up to 50 meV left. The size correction (after Kumagai and Oba) uses a static permittivity of 49.", "Aligned by the mean electrostatic potential, HSE06's valence-band top lies 0.52 eV below r²SCAN's, and its conduction-band bottom 0.64 eV above r²SCAN's, whose gap is 0.77 eV with the supercell's settings. HSE06 may make the gap of a non-magnetic compound of Fe far too wide, as it does that of pyrite, FeS₂, by over 1 eV, and the limits then too deep. The chemical potentials are bounded by the crystal's competing phases, calculated in our DFT code with r²SCAN at 0 K. Any lower form of its own formula is ignored.", "p-type limit: −0.18 eV, counted from the valence-band top into the gap, and so inside the band. Only with the Fermi level there would Fe on Ti (2+, spin 1) cost nothing. By HSE06's edges that is too near the edge to tell whether p-type doping is hindered. This is in the growth that favours p-type doping most, with chemical potentials, counted from the elements at 0 K, of −0.16 eV for Fe, −0.66 eV for Ti and −1.13 eV for Si, in equilibrium with solid Ti₂Fe₃Si (structure by analogy) and solid TiFeSi from the Materials Project. The limit depends on how stable solid Ti₂Fe₃Si really is, for which only a predicted structure was used.", "In that growth, with the Fermi level at the valence-band top, the formation energies, in the order in which the donors would pin it, are 0.36 eV for Fe on Ti (2+, spin 1), 1.10 eV for Ti on Fe (2+), 1.48 eV for Si on Fe (2+), 0.87 eV for Fe on Ti (+, spin 3/2), 2.59 eV for Fe on Si (2+), 1.71 eV for Ti on Fe (+, spin 1/2), 6.88 eV for interstitial Si (4+), 7.79 eV for interstitial Fe (4+), 6.81 eV for interstitial Fe (3+, spin 1/2), 2.27 eV for Fe on Si (+, spin 1/2), 9.11 eV for interstitial Ti (4+), 7.28 eV for interstitial Si (3+, spin 1/2), 3.04 eV for the Ti vacancy (+, spin 3/2), 10.37 eV for interstitial Ti (3+, spin 1/2), 7.02 eV for interstitial Fe (2+, spin 1), 7.93 eV for interstitial Si (2+), 9.81 eV for interstitial Ti (2+, spin 1) and 7.63 eV for interstitial Fe (+, spin 1/2). Where a defect costs more at a greater charge, by these energies it never takes that charge with the Fermi level in the gap. Fe on Ti (2+, spin 1) has 8 Fe at 2.38 Å and 6 Si at 2.84 Å, where Ti had 8 Fe at 2.44 Å and 6 Si at 2.82 Å.", "n-type limit: 0.77 eV, counted from the conduction-band bottom into the gap. With the Fermi level there, the Fe vacancy (2−) costs nothing. This is in the growth that favours n-type doping most, with chemical potentials, counted from the elements at 0 K, of 0.00 eV for Fe, −0.81 eV for Ti and −1.29 eV for Si, in equilibrium with elemental Fe and solid Ti₂Fe₃Si (structure by analogy).", "In that growth, with the Fermi level at the conduction-band bottom, the formation energies, in the order in which the acceptors would pin it, are −1.55 eV for the Fe vacancy (2−), −0.68 eV for the Ti vacancy (4−), −0.24 eV for the Si vacancy (4−), 0.31 eV for the Ti vacancy (3−, spin 1/2), 0.13 eV for Fe on Si (−, spin 5/2), 0.13 eV for Fe on Ti (−, spin 5/2), 1.64 eV for the Si vacancy (3−, spin 1/2), 1.40 eV for the Ti vacancy (2−, spin 1), 1.60 eV for Ti on Fe (−, spin 3/2), 2.30 eV for the Ti vacancy (−, spin 3/2), 7.89 eV for interstitial Fe (2−, spin 2), 9.71 eV for interstitial Ti (2−) and 8.01 eV for interstitial Fe (−, spin 1/2). Around the Fe vacancy (2−), its 4 nearest Ti (at first 2.44 Å away) move about 0.15 Å inwards, its 4 nearest Si (at first 2.44 Å away) move by under 0.05 Å on average, and its 6 nearest Fe (at first 2.82 Å away) move about 0.05 Å outwards.", "The Fe vacancy (2+), the Fe vacancy (+), the Ti vacancy (2+), the Si vacancy (2+), the Si vacancy (+), Fe on Ti (4+), Fe on Ti (3+), Fe on Si (4+), Fe on Si (3+), Ti on Fe (4+), Ti on Fe (3+), Ti on Si (2+), Ti on Si (+), Si on Fe (4+), Si on Fe (3+), Si on Ti (2+), Si on Ti (+) and the Si vacancy (2−) are left out, since each doesn't hold that charge here, and takes electrons from the valence band or from distant atoms. Interstitial Ti (+), the Fe vacancy (4−), the Fe vacancy (3−), interstitial Ti (4−), interstitial Ti (−), interstitial Ti (3−), interstitial Si (2−), interstitial Si (−), Fe on Ti (2−), Fe on Si (2−), Ti on Fe (2−), Ti on Si (2−), Ti on Si (−), Si on Fe (2−), Si on Fe (−), Si on Ti (2−) and Si on Ti (−) are left out, since each doesn't hold that charge here, and gives electrons to the conduction band or to distant atoms. Whether a defect holds a charge was tested only in PBEsol or r²SCAN, so a state that is left out might be held with the Fermi level between r²SCAN's band edge and HSE06's. The p-type limit lies beyond r²SCAN's own band edge, so such a state could pin the Fermi level sooner. A hole or an electron in a wide orbital that is made of a band's own states is taken to move with that band's edge from r²SCAN to HSE06. The formation energies above include that change, which is 1.04 eV for interstitial Fe (4+), 1.04 eV for interstitial Ti (3+, spin 1/2), 0.52 eV for the Si vacancy (3−, spin 1/2), 1.29 eV for interstitial Fe (2−, spin 2) and 0.64 eV for interstitial Fe (−, spin 1/2)."]}, "run_times": {"this_property": ["Our DFT code, r²SCAN single point (4 atoms, 6×6×6 k-mesh): 4 s on 4 vCPUs (AMD EPYC).", "Our DFT code, HSE06 single point with band energies (4 atoms, 7×7×7 k-mesh, bands at 1 k-point): 14 s on 16 vCPUs (AMD EPYC).", "Our DFT code, r²SCAN single point with band energies (4 atoms, 432 k-points, bands at 4 k-points): 4 s on 4 vCPUs (AMD EPYC).", "Our DFT code, r²SCAN DFPT Γ-point phonons, permittivity and Born charges with their ground state (4 atoms, 8×8×8 k-mesh, further k-points of its own for the field's response): 17 s on 4 vCPUs (AMD EPYC).", "pydefect, finite-size charge corrections, 186 runs: 2 to 4 s each on 4 vCPUs, summing to 6.7 min.", "Its runs, timed or not, include those on the perfect crystal, and any on an element, but not those behind its hull of competing phases."]}}